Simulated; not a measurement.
{"formula": "Zr6FeRu5", "space_group": "Immm", "property": "plasma frequency and Fermi velocity", "method": {"name": "r²SCAN", "program": "The DFT code and BoltzTraP2 26.3.1", "known_error": "In our tests on 28 metals, its plasma frequencies missed the measured ones by 13% in the median and were mostly too high, most of all in the magnets Fe and FeSn, at 1.7 and 2.6 times the measured."}, "notes": ["BoltzTraP2 interpolated the bands from 9182 irreducible k-points. The sums over the Fermi surface are at 300 K, without spin–orbit coupling. The plasma frequency is Drude's, unscreened. All electrons are taken to have one mean free path λ, which isn't calculated. Correlations that make electrons heavier are left out.", "These are the figures of the magnetic order that is given, and can change much with that order.", "The remaining notes are on the crystal's structure and ground state.", "r²SCAN puts the magnetic metals Cr, Fe and Co too low in energy beside many of their compounds, so one that has been made can seem unstable, most of all where that element is among its competing phases.", "r²SCAN can give a metal moments that are too large, or that the real one lacks, and can choose the wrong order."], "structure": {"cell": {"a": 4.593, "b": 6.504, "c": 13.781}, "sites": [["Zr", "4g", 0, 0.2476, 0], ["Zr", "8l", 0, 0.2514, 0.3345], ["Fe", "2b", 0, 0.5, 0.5], ["Ru", "2c", 0.5, 0.5, 0], ["Ru", "4i", 0, 0, 0.1668], ["Ru", "4j", 0.5, 0, 0.3332]], "relaxed_in": "r²SCAN", "starting_structure": "a calculated one from the Alexandria database"}, "values": {"plasma_frequency_eV": 3.24, "rms_fermi_velocity_1e5_m_per_s": 4.66, "resistivity_times_mean_free_path_1e-16_ohm_m2": 24.8, "lowest_plasma_frequency_eV": 3.19, "highest_plasma_frequency_eV": 3.28, "resistivity_times_mean_free_path_along_best_axis_1e-16_ohm_m2": 23.7, "resistivity_times_mean_free_path_along_worst_axis_1e-16_ohm_m2": 27.0}, "ground_state": {"method": "r²SCAN", "program": "dft", "energy_above_hull_meV_per_atom": 25, "magnetic_order": "antiferromagnetic"}, "notes_on_the_results": {"notes": ["The plasma frequency is 3.28 eV along c, 3.24 along a and 3.19 along b, with a root mean square of 3.24. On their own k-mesh, these sums have 0.32 states per eV and atom at the Fermi level.", "The resistivity times λ is 23.7 × 10⁻¹⁶ Ω m² along a, 24.1 along c and 27.0 along b, with a harmonic mean of 24.8."]}, "run_times": {"this_property": ["r²SCAN single point with band energies, 64 runs (24 atoms, 240 k-points, spin-polarised): from 2.3 min (bands at 278 k-points) to 4.2 min (bands at 216 k-points) on 16 vCPUs (AMD EPYC), summing to 3.2 h.", "BoltzTraP2, band interpolation and Boltzmann transport, 4 runs (24 atoms): from 8 s (20 bands, 58 irreducible k-points) to 18 s (24 bands, 1,146 irreducible k-points) on 4 vCPUs (Intel Xeon), summing to 52 s.", "BoltzTraP2, band interpolation and Boltzmann transport, 2 runs (24 atoms, 24 bands): 67 s (3,172 irreducible k-points) and 3.7 min (9,182 irreducible k-points) on 32 vCPUs.", "Together these used 55 vCPU-hours."]}}